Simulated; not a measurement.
{"material": "amorphous Ge₁₇As₁₀Te₇₃", "nominal_atomic_percent": {"As": 10.0, "Ge": 17.0, "Te": 73.0}, "how_its_cells_were_made": "A learned potential (a NEP) cooled 6 melts of about 100 atoms (starting temperature 1200 K) at 0.7 K/ps, under 0.3 GPa, and another, PET-MAD, annealed them. VASP, in r²SCAN+rVV10 without spin, then relaxed each glass's atoms and volume at 0 K. The melts were cooled under a load, which was chosen to bring six trial glasses near their measured densities. So fast a quench leaves more disorder than a real glass has, and the composition may really crystallise or unmix.", "cell": "Number 2 of 6. One cell's values scatter about the glass's.", "atoms_in_the_cell": {"As": 10, "Ge": 17, "Te": 73}, "structure": {"method": "A learned potential's quench, last relaxed in r²SCAN+rVV10 by our DFT code.", "cubic_cell_side_angstrom": 15.136, "positions_angstrom": {"As": [[13.95, 13.23, 9.93], [13.49, 4.17, 12.7], [2.95, 14.23, 3.7], [1.94, 9.31, 6.44], [14.79, 12.33, 12.11], [12.77, 2.95, 2.19], [13.25, 6.13, 11.16], [9.64, 10.89, 7.45], [14.87, 9.86, 11.72], [6.15, 13.07, 6.27]], "Ge": [[2.82, 7.89, 0.85], [7.42, 8.7, 0.95], [6.43, 4.85, 6.95], [5.77, 9.45, 13.12], [5.47, 3.36, 10.61], [4.95, 2.52, 4.77], [13.11, 6.52, 4.19], [10.35, 4.74, 8.76], [6.1, 1.31, 13.75], [9.71, 1.91, 14.81], [2.5, 3.75, 2.08], [11.07, 4.77, 1.85], [2.17, 12.99, 7.27], [6.87, 12.64, 0.04], [1.61, 4.37, 10.25], [11.41, 3.33, 5.46], [11.13, 10.85, 0.55]], "Te": [[11.32, 9.04, 13.78], [13.03, 10.87, 2.32], [8.45, 12.12, 13.16], [2.32, 10.57, 13.7], [10.23, 5.41, 4.33], [7.1, 2.79, 8.63], [11.68, 13.36, 12.21], [4.3, 8.05, 3.1], [6.57, 4.73, 12.58], [3.13, 4.4, 4.56], [10.28, 9.33, 5.4], [0.14, 12.28, 5.51], [5.38, 10.38, 0.55], [3.88, 8.08, 11.94], [9.4, 9.48, 9.74], [11.42, 12.9, 4.99], [9.54, 14.5, 6.2], [0.61, 6.75, 10.63], [12.71, 9.53, 10.28], [13.6, 0.27, 12.08], [1.1, 5.64, 0.93], [13.01, 5.33, 8.59], [6.14, 11.56, 11.68], [13.78, 2.61, 8.8], [1.59, 10.35, 8.87], [9.93, 5.01, 11.28], [0.47, 0.71, 0.03], [9.18, 4.54, 0.09], [0.64, 2.97, 12.3], [7.41, 7.66, 9.31], [9.48, 13.89, 9.01], [7.85, 7.96, 13.63], [1.16, 3.24, 7.98], [4.5, 3.09, 0.51], [13.87, 4.21, 5.28], [4.88, 14.12, 14.62], [8.35, 13.49, 2.09], [4.3, 12.11, 4.64], [8.57, 1.01, 12.6], [6.74, 6.79, 2.58], [11.3, 1.42, 3.71], [0.96, 1.63, 2.55], [4.47, 9.78, 9.42], [4.12, 5.23, 13.73], [6.96, 14.59, 9.93], [13.65, 14.55, 4.97], [2.25, 0.33, 5.92], [7.27, 10.65, 6.34], [12.46, 1.58, 15.12], [8.76, 6.31, 7.27], [11.64, 2.64, 11.57], [10.27, 2.37, 7.6], [14.37, 13.13, 1.11], [13.87, 11.01, 8.14], [7.31, 3.57, 4.73], [4.78, 13.04, 8.58], [14.02, 8.72, 13.94], [12.85, 8.36, 6.11], [12.37, 7.03, 1.7], [0.69, 7.07, 6.76], [2.28, 12.59, 11.67], [9.21, 10.15, 2.17], [1.04, 14.43, 9.28], [8.03, 1.09, 1.6], [3.98, 5.14, 9.43], [4.32, 8.35, 7.06], [1.29, 9.42, 2.61], [10.72, 13.36, 14.86], [4.44, 1.16, 11.52], [0.75, 6.8, 3.89], [4.92, 0.67, 2.88], [1.78, 12.06, 0.95], [4.68, 1.31, 7.09]]}}, "density": {"method": "The volume that VASP's r²SCAN+rVV10 gave after the learned potential's quench.", "known_error": "It was about 4% under the measured density in 32 chalcogenide glasses and films.", "g_per_cm3": 5.41}, "thermal_conductivity": {"method": "Calculated by the harmonic theory of Allen and Feldman, in r²SCAN+rVV10 without spin, by our plane-wave PAW DFT code. That relaxed the cell's atoms again at its volume, to 0.003 eV/Å, and found its force constants by perturbation theory, at 300 eV and Γ. They were interpolated to 4×4×4 wavevectors. The long-ranged forces of the Born charges are left out in this cell, where the filled and empty levels at that k-point, which may be a defect's, lie within 0.5 eV, and the levels there are smeared by 0.05 eV. A mode's diffusivity sums its couplings to the others by the heat flux, and we gave that sum's delta function a Gaussian's standard deviation of 0.27 meV, which is four spacings of the lower half of the modes. The modes have Bose–Einstein statistics, and the structure is frozen at every temperature. Anharmonicity, the long free paths of sound waves, any electrons' heat and a film's interfaces are left out.", "known_error": "It usually reads low, and it failed its check on changes. For about 35 chalcogenide glasses and films at room temperature, it gave a median of about 0.75 of the measured value, and 0.6 to 1.15 for eight in ten. Most bulk selenides read about 0.7, as did Ge₂Sb₂Te₅, the best-measured film, while one laboratory's films and two Te-rich glasses mostly read high. It followed the changes among bulk Ge–Ga–Se glasses, but among like tellurides it did worse than assuming none. Other temperatures are unchecked, and many such glasses soften or crystallise below 600 K.", "cautions": ["Some of these results are doubtful; see the notes after them."], "at_300_k_w_per_m_k": 0.13, "along_x_y_and_z_at_300_k_w_per_m_k": [0.142, 0.133, 0.115], "by_temperature_w_per_m_k": {"100 K": 0.124, "150 K": 0.127, "200 K": 0.129, "250 K": 0.13, "300 K": 0.13, "400 K": 0.13, "500 K": 0.131, "600 K": 0.131}, "notes_on_the_results": {"cautions": ["In this cell, some interpolated modes away from Γ are imaginary, and are left out."]}}, "run_times": ["r²SCAN+rVV10 relaxation, perturbation theory and Allen–Feldman sums in our DFT code (100 atoms): 3,275 s on 16 vCPUs (AMD EPYC)."]}